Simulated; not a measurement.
{"formula": "AgCd2GaSe4", "space_group": "I-42m", "property": "Raman spectrum", "method": {"name": "harmonic modes at Γ, from force constants by displacements in r²SCAN+rVV10, and Born charges and Raman tensors by perturbation theory in r²SCAN, with Placzek's formula for a powder's areas at 532 nm and 300 K, off resonance", "program": "The DFT code, with our own scripts for the modes, their symmetries and their areas", "known_error": "In our tests on 40 insulators, half of 110 measured Raman lines were met within 1.4%, and nine in ten within 7%; the line of largest area was the one that is measured strongest in 8 of 10 crystals (whose spectra we took from memory), and no efficiency was set against a measured one."}, "notes": ["Strongest means of largest area. Widths aren't calculated, and a narrow line may stand taller.", "Only a few kinds of bond are examined in naming a mode's motion, so it may also stretch others.", "The remaining notes are on the crystal's structure and ground state.", "r²SCAN+rVV10 puts Cu's and Ag's filled d levels too high, so such a compound's gap is typically 0.6 to 1.1 eV too narrow, and can close."], "caution": "Some of these results are doubtful; see the notes after them.", "values": {"lines_allowed_by_symmetry": 14, "strongest_line_cm-1": 158, "strongest_line_percent_of_area": 41, "strongest_line_efficiency_1e-9_per_cm_per_sr": 2000, "total_efficiency_1e-9_per_cm_per_sr": 4900, "lines": [{"frequency_cm-1": 29, "symmetry": "E", "area_percent_of_strongest": null, "kinetic_energy_and_motion": "Ag 39%, Cd 31%, Se 30%"}, {"frequency_cm-1": 50, "symmetry": "B1", "area_percent_of_strongest": null, "kinetic_energy_and_motion": "Cd 78%, Se 22%"}, {"frequency_cm-1": 51, "symmetry": "B2", "area_percent_of_strongest": 28, "kinetic_energy_and_motion": "Ag 67%, Se 15%"}, {"frequency_cm-1": 70, "symmetry": "E", "area_percent_of_strongest": 2, "kinetic_energy_and_motion": "Cd 53%, Se 28%, Ga 18%"}, {"frequency_cm-1": 125, "symmetry": "E", "area_percent_of_strongest": 27, "kinetic_energy_and_motion": "Ag 40%, Cd 27%, Se 23%"}, {"frequency_cm-1": 146, "symmetry": "B2", "area_percent_of_strongest": 11, "kinetic_energy_and_motion": "Se 46%, Ga 23%, Ag 16%"}, {"frequency_cm-1": 157, "symmetry": "B2", "area_percent_of_strongest": 7, "kinetic_energy_and_motion": "Cd 50%, Se 47%"}, {"frequency_cm-1": 158, "symmetry": "A1", "area_percent_of_strongest": 100, "kinetic_energy_and_motion": "Se 100%"}, {"frequency_cm-1": 175, "symmetry": "E", "area_percent_of_strongest": 13, "kinetic_energy_and_motion": "Se 63%, Cd 28%"}, {"frequency_cm-1": 185, "symmetry": "E", "area_percent_of_strongest": 2, "kinetic_energy_and_motion": "Se 66%, Cd 29%"}, {"frequency_cm-1": 199, "symmetry": "A1", "area_percent_of_strongest": 53, "kinetic_energy_and_motion": "Se 100%"}, {"frequency_cm-1": 203, "symmetry": "B1", "area_percent_of_strongest": "<1", "kinetic_energy_and_motion": "Se 78%, Cd 22%"}, {"frequency_cm-1": 237, "symmetry": "B2", "area_percent_of_strongest": 1, "kinetic_energy_and_motion": "Ga 52%, Se 48%; stretches Ga–Se"}, {"frequency_cm-1": 242, "symmetry": "E", "area_percent_of_strongest": "<1", "kinetic_energy_and_motion": "Ga 54%, Se 46%; stretches Ga–Se"}], "optical_modes_by_where_symmetry_allows_them": {"Raman": "2A1 + 2B1", "Raman and infrared": "4B2 + 6E", "neither Raman nor infrared": "A2"}, "mean_electronic_permittivity": 7.06}, "structure": {"cell": {"a": 6.053, "c": 11.533}, "sites": [["Ag", "2a", 0, 0, 0], ["Cd", "4d", 0, 0.5, 0.25], ["Ga", "2b", 0, 0, 0.5], ["Se", "8i", 0.2334, 0.2334, 0.383]], "relaxed_in": "r²SCAN+rVV10", "starting_structure": "a calculated one from the Alexandria database"}, "ground_state": {"method": "r²SCAN+rVV10", "program": "dft", "energy_above_hull_meV_per_atom": 2, "magnetic_order": "none"}, "notes_on_the_results": {"notes": ["Its lines under 50 cm⁻¹ aren't counted among the strongest, in the shares or in the efficiencies. They lie close to the laser's own line, and their areas go nearly as the inverse square of an unsure frequency. As calculated, and in percent of the strongest line above 50 cm⁻¹, those areas are 1 at 29 and under 1 at 50 cm⁻¹.", "In the vibration at 158 cm⁻¹, with the largest move of an atom taken as 0.1 Å, the first-order changes of length include +0.02 Å for Ga–Se (2.41 Å long), +0.04 Å for Cd–Se (2.64 Å long) and −0.10 Å for Ag–Se (2.65 Å long).", "With a least direct gap of only 0.88 eV in r²SCAN+rVV10, the Raman strengths are rough, and in our test a gap of 1.2 eV gave ZnO the wrong strongest line. They grow fast as a gap narrows, so any error in the gap shows in them, and a laser of 2.33 eV that is near the real gap, or above it, gives other strengths, by resonance.", "Polar modes are given at their transverse frequencies, with only the Raman area that is scattered within about 15 cm⁻¹ of those. Their longitudinal and oblique waves scatter at other frequencies, up to 258 cm⁻¹, and are left out of the lines, the total and the shares.", "A separate calculation of its harmonic spectrum, by frozen waves, found no imaginary mode at its own wavevectors."]}, "run_times": {"this_property": ["r²SCAN+rVV10 finite-difference Γ-point phonons with their ground state (8 atoms, 5×5×5 k-mesh): 51 s on 16 vCPUs (AMD EPYC).", "r²SCAN DFPT permittivity and Born charges with their ground state (8 atoms, 5×5×5 k-mesh, further k-points of its own for the field's response): 40 s on 16 vCPUs (AMD EPYC).", "r²SCAN DFPT Raman tensors and χ⁽²⁾ with their ground state (8 atoms, 4×4×4 k-mesh, 7×7×7 k-mesh for the density and further k-points of its own for the field's response): 11 min on 16 vCPUs (AMD EPYC).", "Together these used 3.5 vCPU-hours."]}}